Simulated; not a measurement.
{"formula": "BaYCoMnO5", "space_group": "Cm", "property": "plasma frequency and Fermi velocity", "method": {"name": "r²SCAN+U (U = 2.3 eV on Co and 1.7 eV on Mn)", "program": "The DFT code and BoltzTraP2 26.3.1", "known_error": "In our tests on 28 metals, its plasma frequencies missed the measured ones by 13% in the median and were mostly too high, most of all in the magnets Fe and FeSn, at 1.7 and 2.6 times the measured."}, "notes": ["BoltzTraP2 interpolated the bands from 2308 irreducible k-points. The sums over the Fermi surface are at 300 K, without spin–orbit coupling. The plasma frequency is Drude's, unscreened. All electrons are taken to have one mean free path λ, which isn't calculated. Correlations that make electrons heavier are left out.", "These figures depend on the U, and this method can leave a real Mott insulator metallic.", "These are the figures of the magnetic order that is given, and can change much with that order.", "The remaining notes are on the crystal's structure and ground state.", "r²SCAN+U can choose the wrong magnetic order, or give one to a crystal that really has none.", "With a U, an order of the d orbitals can distort a crystal far more than it really does."], "caution": "Some of these results are doubtful; see the notes after them.", "structure": {"cell": {"a": 5.522, "b": 5.503, "c": 7.591, "beta": 90.04}, "sites": [["Ba", "2a", 0, 0, 0], ["Y", "2a", 0.004, 0, 0.5176], ["Co", "2a", 0.5017, 0, 0.7463], ["Mn", "2a", 0.5031, 0, 0.2763], ["O", "2a", 0.5051, 0, 0.0122], ["O", "4b", 0.2533, 0.25, 0.3235], ["O", "4b", 0.2548, 0.2496, 0.6945]], "relaxed_in": "r²SCAN+U (U = 2.3 eV on Co and 1.7 eV on Mn)", "starting_structure": "a calculated one from the Materials Project"}, "values": {"plasma_frequency_eV": 2.34, "rms_fermi_velocity_1e5_m_per_s": 5.01, "resistivity_times_mean_free_path_1e-16_ohm_m2": 46.1, "lowest_plasma_frequency_eV": 0.06, "highest_plasma_frequency_eV": 2.9, "resistivity_times_mean_free_path_along_best_axis_1e-16_ohm_m2": 30.3, "resistivity_times_mean_free_path_along_worst_axis_1e-16_ohm_m2": null, "spin_polarisation_of_current_percent": 8}, "ground_state": {"method": "r²SCAN+U", "program": "dft", "energy_above_hull_meV_per_atom": 39, "magnetic_order": "ferrimagnetic", "kind_of_order_is_decided_in_this_method": false}, "notes_on_the_results": {"notes": ["The plasma frequency is 2.90 eV along b, 2.83 along a and 0.06 along c, with a root mean square of 2.34.", "The resistivity times λ is 30.3 × 10⁻¹⁶ Ω m² along b, 31.2 along a and 51000 along c, with a harmonic mean of 46.1. A product of over 999 isn't given as a value, since it is only rough, and the k-mesh's noise can make it far too low.", "The mean plasma frequency is 1.72 eV for the majority spin and 1.58 eV for the minority spin, which add in squares. In these sums the two spins have 0.07 and 0.03 states per eV and atom, with root-mean-square velocities of 4.47 and 6.02 × 10⁵ m/s. With one relaxation time, the current's spin polarisation is 8%, in favour of the majority spin.", "A plasma frequency under 0.2 eV may be mostly the k-mesh's noise.", "The remaining notes are on the crystal's structure and ground state.", "The crystal's structure is within 0.1 Å of space group P4mm.", "The crystal's relaxation began in space group Pm with 18 atoms in the primitive cell, and ended within 0.03 Å of the higher symmetry of space group Cm.", "Another structure of this formula, one from the Materials Project in space group P4/nmm, lies 30 meV per atom below the crystal.", "The crystal comes out as a metal with its U, which suits insulators: a U favours moments, and an order of charges or orbitals that would open a gap can be missed."]}, "run_times": {"this_property": ["r²SCAN+U single point with band energies, 7 runs (9 atoms, 784 k-points, spin-polarised): from 72 s (bands at 290 k-points) to 1.9 min (bands at 320 k-points) on 16 vCPUs (AMD EPYC), summing to 11 min.", "BoltzTraP2, band interpolation and Boltzmann transport, 3 runs (9 atoms, 2 bands): from 4 s (290 irreducible k-points) to 21 s (2,308 irreducible k-points) on 4 vCPUs (Intel Xeon), summing to 30 s.", "Together these used 2.9 vCPU-hours."]}}